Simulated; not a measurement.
{"formula": "BaZnP2O7", "space_group": "P-1", "property": "band gap under pressure", "method": {"name": "r²SCAN, from cells of slightly less and more volume with the shape and atoms relaxed, at 0 K", "program": "dft", "known_error": "In our tests of r²SCAN on nine mostly stiff crystals without moments, the gap's dE/d ln V was on average 1.0 eV from the measured one and its dE/dP 7 meV per GPa, though a soft crystal's error per GPa can be many times that."}, "notes": ["The remaining notes are on the crystal's structure and ground state.", "The gap in r²SCAN is typically 20 to 30% too narrow, by our tests."], "values": {"gap_slope_with_pressure_meV_per_GPa": 62.4, "gap_slope_with_log_volume_eV": -3.44, "least_direct_gap_slope_with_log_volume_eV": -3.44, "hydrostatic_bulk_modulus_GPa": 55.1}, "structure": {"cell": {"a": 5.311, "b": 7.357, "c": 7.595, "alpha": 102.57, "beta": 92.5, "gamma": 94.11}, "sites": [["Ba", "2i", 0.2018, 0.2765, 0.4317], ["Zn", "2i", 0.2007, 0.1119, 0.8946], ["P", "2i", 0.2972, 0.7689, 0.2855], ["P", "2i", 0.2949, 0.6887, 0.8998], ["O", "2i", 0.0677, 0.8857, 0.2974], ["O", "2i", 0.1112, 0.8447, 0.9061], ["O", "2i", 0.2153, 0.5218, 0.7534], ["O", "2i", 0.2702, 0.6275, 0.0901], ["O", "2i", 0.2951, 0.6521, 0.426], ["O", "2i", 0.4315, 0.2311, 0.1031], ["O", "2i", 0.4559, 0.1087, 0.7033]], "relaxed_in": "r²SCAN", "starting_structure": "a measured one from the Crystallography Open Database"}, "ground_state": {"method": "r²SCAN", "program": "dft", "energy_above_hull_meV_per_atom": 0, "band_gap_eV": 5.26, "magnetic_order": "none"}, "notes_on_the_results": {"notes": ["With 2% less and more volume (steps of 0.02 in ln V), and the shape and atoms relaxed, the pressure changes by +1.19 and −1.02 GPa, which is a bulk modulus of 55.1 GPa. Each 1% of volume changes a by 0.14%, b by 0.66% and c by 0.23%, and the angles too.", "The r²SCAN gap changes by +71 meV when squeezed and by −67 meV when stretched, so dE/d ln V is −3.44 eV and dE/dP is 62.4 meV per GPa.", "The gap stays direct, so the least direct gap has nearly the same slope."]}, "run_times": {"this_property": ["r²SCAN relaxation in a fixed cell, 11 runs (22 atoms, 140 k-points): from 24 s (4 steps) to 41 s (6 steps) on 16 vCPUs (AMD EPYC), summing to 6.2 min.", "r²SCAN single point with band energies, 3 runs (22 atoms, 36 k-points): from 10 s (bands at 68 k-points) to 14 s (bands at 82 k-points) on 16 vCPUs (AMD EPYC), summing to 37 s.", "Together these used 1.8 vCPU-hours."]}}